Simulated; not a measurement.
{"formula": "Ba2Ti3Ru4O18", "space_group": "P2_1/c", "property": "refractive index and optical absorption", "method": {"name": "r²SCAN by independent particles, moved to HSE06's gap, without excitons, local fields, phonons or spin–orbit coupling", "program": "dft", "known_error": "We have no test on magnets, and in our tests on 54 other crystals with direct gaps over 1.2 eV, it missed the refractive index measured below the gap by 3% on average."}, "notes": ["The onsets share the error of HSE06's gap. In our one test on a magnet of a 4d or 5d metal HSE06's gap was about 2 eV wider than the measured one, and in 44 magnetic insulators of 3d metals it missed by 0.7 eV on average.", "The remaining notes are on the crystal's structure and ground state.", "r²SCAN can choose the wrong magnetic order, or give one to a crystal that really has none."], "caution": "Some of these results are doubtful; see the notes after them.", "values": {"refractive_index_at_long_wavelengths": 2.73, "electronic_permittivity": 7.46, "refractive_index_at_589_nm": 3.23, "refractive_index_at_589_nm_by_polarisation": {"along b": 2.95, "at 3° from c": 3.28, "nearly perpendicular to the bc plane": 3.43}, "birefringence_at_long_wavelengths": 0.214, "birefringence_at_589_nm": 0.477, "abbe_number": null, "onset_of_direct_absorption_at_1_per_μm_eV": 1.87, "onset_above_band_gap_eV": 0.08, "onset_of_direct_absorption_at_10_per_μm_eV": 2.44, "direct_absorption_at_589_nm_per_μm": 2.4, "efficiency_of_an_ideal_solar_cell_0.5_μm_thick_by_direct_absorption_percent": 23.9}, "structure": {"cell": {"a": 9.852, "b": 9.91, "c": 7.121, "beta": 110.77}, "sites": [["Ba", "4e", 0.1998, 0.0929, 0.6401], ["Ti", "2a", 0, 0, 0], ["Ti", "4e", 0.3807, 0.0126, 0.2705], ["Ru", "4e", 0.1121, 0.7494, 0.2319], ["Ru", "4e", 0.4883, 0.7427, 0.4915], ["O", "4e", 0.0224, 0.5887, 0.2643], ["O", "4e", 0.0699, 0.1636, 0.9206], ["O", "4e", 0.1064, 0.6733, 0.9725], ["O", "4e", 0.1932, 0.5701, 0.669], ["O", "4e", 0.3019, 0.6791, 0.3561], ["O", "4e", 0.3232, 0.1715, 0.3603], ["O", "4e", 0.4093, 0.0898, 0.0519], ["O", "4e", 0.4175, 0.5824, 0.0433], ["O", "4e", 0.4918, 0.6615, 0.7473]], "relaxed_in": "r²SCAN", "starting_structure": "a guess, made by putting other elements into another crystal's structure, and relaxing or resizing it with learned potentials"}, "ground_state": {"method": "r²SCAN", "program": "dft", "energy_above_hull_meV_per_atom": 0, "magnetic_order": "antiferromagnetic"}, "notes_on_the_results": {"notes": ["Every transition is moved up by 1.17 eV, which makes the least direct gap 1.81 eV, as in HSE06. The band gap in HSE06 is 1.79 eV, and without phonons nothing is absorbed between the two.", "The transition across r²SCAN's least direct gap is weak: its Kane energy 2|p|²/m is 0.01 eV, as a mean over polarisations. Several states lie at each end, and the Kane energy is summed over those at one end. The first transition at that point whose mean Kane energy is 1 eV or more lies 1.67 eV higher.", "Some polarisation reaches 1 per μm at 1.83 eV, and at 2.17 eV all of them do, a spread of 0.34 eV. The first polarisation lies nearly perpendicular to the bc plane and the last along b, 90° apart.", "Up to 9 eV, the mean ε₂, smoothed by 0.1 eV, has peaks of 9.3 at 2.8 eV and 6.9 at 4.0 eV.", "Light of 589 nm lies above the direct gap, so the index there is the real part of a complex one, which we haven't tested and which can change fast with the wavelength. The mean index rises by 0.5169 from 656 to 486 nm, for an Abbe number of 4.3, which doesn't count, since the crystal absorbs at or near those wavelengths.", "Sunlight (AM1.5G) offers 19.9 mA/cm² above the band gap of 1.79 eV, of which a film 500 nm thick on a mirror, with no reflection at its front, absorbs 17.4. With only the radiative loss of a perfect absorber with that gap, a film's efficiency would be 23.9%. That is as uncertain as the absorption near the edge.", "The shift exceeds the gap that it corrects, so the strength of the absorption near the edge is uncertain. Where that absorption is strong, the index is uncertain too, even at long wavelengths. In a magnet one shift for all transitions is crude, and those within an ion's own shell, which colour many such crystals, are missing.", "The remaining notes are on the crystal's structure and ground state.", "Without a U, the gap in r²SCAN of a compound with moments on an open d shell can be several times too narrow.", "The ground state leaves out spin–orbit coupling, which is strong on Ru, and can change or remove the moments, and with them the order and any gap."]}, "run_times": {"this_property": ["HSE06 single point with band energies (108 atoms, 4 k-points, bands at 2 k-points, spin-polarised): 3.9 min on 32 vCPUs (Intel Xeon).", "r²SCAN single point with independent-particle optics (108 atoms, 36 k-points, 18-point k-mesh for the optics, 927 bands, k·p interpolation between the k-points, spin-polarised): 22 min on 16 vCPUs (Intel Xeon).", "r²SCAN single point with independent-particle optics (108 atoms, 36 k-points, 1 k-point for the optics, 312 empty bands, spin-polarised): 23 min on 16 vCPUs (Intel Xeon).", "Together these used 14 vCPU-hours."]}}